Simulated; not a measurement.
{"film": "hydrogenated amorphous silicon carbide (SiC:H) with 42% H", "gas": "Ar", "method": "Plane-wave PAW DFT in VASP 6.6.1, at Γ, in fixed periodic cells with one neutral molecule or atom of the gas. The learned potential PET-MAD-S 1.6, with D3, proposed the sites and paths, and chose the optimiser's steps. Any structure here was then relaxed on r²SCAN+rVV10's own forces, with a cutoff of 400 eV and VASP's standard PAW datasets for most non-metals. Those settings also gave the vibrations, and leave multiple bonds such as N₂'s about 1% too long. Energies are single points at those structures, with more accurate datasets and a cutoff of 600 eV, in r²SCAN+rVV10, rev-vdW-DF2, PBE0-D3(BJ) and r²SCAN. The last lacks long-range dispersion, and any of them may prefer another site or path than the first's. Spin is assumed to be absent. Energies have no zero-point or thermal term, unless they say so.", "cells": "The film is modelled by 5 periodic cells, with no surface, which were chosen from 12 for a low energy and a wide gap. Each was built from chosen groups, with no dangling bond, by Wooten, Winer and Weaire's bond switching on our own rough springs, at a chosen 1.95 g/cm³, so its chemistry is assumed, and a deposited film has more defects. The learned potential PET-MAD-S 1.6 then relaxed each, with or without a brief anneal, and kept whichever of 70 or more local disturbances lowered it, and r²SCAN+rVV10 relaxed it to zero stress. This case tried 5 of them, with their atoms relaxed again in VASP.", "check_against_measurements": "This case has no verdict of its own. r²SCAN+rVV10's medians, with zero-point energy, were compared with measurements by marks that were set beforehand. For He, Ne, H₂, O₂, Ar and N₂ in plain, melt-quenched amorphous SiO₂ they're 0.07 eV from silica glass's heats of solution on average, and five bind too strongly. That passes the mark of 0.1 eV, but is 64% of their mean size, so it shows little more than that they're small. SiO₂ of ordinary density that was built by bond switching does the same.", "known_errors": "These are in r²SCAN+rVV10, with percentages of the values' mean size. A case's cells scatter by 0.12 eV (33%) on average, as a standard deviation, so a median of five is itself rough. In cells of 22 films, nearly all of light elements, eight k-points, relaxing at the final settings, or single points in a second code (our DFT code) each moved the value by at most 0.006 eV (under 2%) on average, as did eight copies of the cell with one molecule, in the learned potential. A harder search from another seed found a site more than 0.05 eV lower in 1 of 30 cells, by 0.38 eV (57% of that one).", "film_alone": {"atoms_in_a_cell": {"Si": 40, "C": 44, "H": 60}, "density_g_per_cm3": 1.96, "median_gap_at_Γ_eV": {"r²SCAN+rVV10": 3.07, "rev-vdW-DF2": 2.79, "PBE0-D3(BJ)": 4.47, "r²SCAN": 3.1}}, "definitions": "A cell's energy of solution is that of moving one molecule or atom from the vacuum to the lowest site found in that cell, and is negative where it binds. The gas has to stay whole, with no new covalent bond, though it may bind to a metal's ion, and H₂O, NH₃, HF and H₂ to any cation. The potential relaxed it from dozens of starts in each cell, and r²SCAN+rVV10 from the lowest few of those. A real film also has rare sites that cells so small lack, which could hold the first of a gas more tightly. The gas's vibrations are harmonic, with the film held. One whose force constant is negative or under 0.05 eV/Å² is listed as soft, and is raised to that wherever it's used. The film's strain energy is that of its atoms as they stand, with the gas taken away, minus the relaxed film's. Two of the film's atoms count as bonded up to 0.33 Å beyond their covalent radii's sum, but not a metal to a metal, Si or Ge, nor two cations that only share an edge. A bond is listed as broken or made only if their distance also changes by more than 0.5 Å.", "cells_with_a_value": 5, "median_energy_of_solution_eV": {"r²SCAN+rVV10": 0.02, "rev-vdW-DF2": 0.08, "PBE0-D3(BJ)": 0.05, "r²SCAN": 0.29}, "methods_with_dispersion_agree": {"on_the_sign": true, "spread_eV": 0.06}, "r²SCAN+rVV10's_median_with_the_gas's_zero-point_energy_eV": 0.04, "by_cell": {"cell 1": {"energy_above_the_free_gas_eV": {"r²SCAN+rVV10": 0.02, "rev-vdW-DF2": 0.08, "PBE0-D3(BJ)": 0.05, "r²SCAN": 0.29}, "r²SCAN+rVV10": {"zero-point_energy_above_the_free_gas's_eV": 0.02, "gas's_wavenumbers_per_cm": [80, 90, 170], "nearest_contacts_Å": "Ar···H 2.44, Ar···H 2.49, Ar···H 2.80, Ar···H 2.83, Ar···H 2.86, Ar···H 2.88", "gas's_Bader_charge": -0.02, "from_its_centre_to_the_untouched_film's_nearest_atom_Å": 2.26, "film's_largest_move_Å": "H 0.19", "film's_strain_energy_eV": 0.06, "film's_bonds_changed": "none", "film's_atoms_within_4_Å_of_that_centre": "H 0.13 1.08 -2.19; H -0.10 -2.29 0.96; H 1.68 1.54 1.63; H -0.05 2.83 0.11; H -0.63 -1.95 -2.00; H -0.13 1.84 2.21; H 2.30 -0.14 -1.72; H 2.47 -1.35 0.66; H -2.17 1.18 -1.87; H 2.83 1.16 -0.64; H -1.61 2.63 -0.60; C -1.07 -2.67 1.29; H 0.81 -1.07 -2.92; Si -1.56 -1.35 2.59; C -0.67 3.18 -0.72; C -2.78 -0.18 1.83; H 1.64 -2.96 -0.13; Si 0.16 2.54 -2.37; C 0.01 -0.71 3.41; Si 1.84 -0.55 2.92; C 3.09 0.60 -1.55; C 2.36 1.16 2.40; C 2.67 -1.67 1.69; C -0.91 -3.01 -1.88; Si -1.96 -3.10 -0.36; C -0.89 2.01 2.99; Si -2.57 1.59 2.29; C -3.29 -1.78 -0.93; C -2.53 0.84 -2.84"}}, "cell 2": {"energy_above_the_free_gas_eV": {"r²SCAN+rVV10": 0.35, "rev-vdW-DF2": 0.44, "PBE0-D3(BJ)": 0.36, "r²SCAN": 0.6}, "r²SCAN+rVV10": {"zero-point_energy_above_the_free_gas's_eV": 0.03, "gas's_wavenumbers_per_cm": [100, 140, 180], "nearest_contacts_Å": "Ar···H 2.22, Ar···H 2.59, Ar···H 2.64, Ar···H 2.72, Ar···H 2.74, Ar···H 2.75", "gas's_Bader_charge": -0.02, "from_its_centre_to_the_untouched_film's_nearest_atom_Å": 2.14, "film's_largest_move_Å": "H 0.24", "film's_strain_energy_eV": 0.12, "film's_bonds_changed": "none", "film's_atoms_within_4_Å_of_that_centre": "H -2.06 -0.82 -0.09; H 2.33 -0.91 -0.64; H 1.20 -0.08 2.35; H -0.92 2.56 0.11; H -0.47 1.52 -2.23; H -1.09 -2.13 -1.35; H 0.05 1.13 2.51; H -2.03 1.39 -1.48; H 0.24 -1.62 -2.38; H 1.53 2.24 -1.33; C 1.92 -0.87 2.20; H 1.36 -1.81 2.13; C -0.83 -1.84 -2.37; H 1.23 -2.86 -0.21; Si 0.33 3.01 0.77; Si 2.99 -0.76 0.68; C -1.52 1.31 -2.44; C 0.55 2.10 2.46; C -3.07 -1.18 0.07; H 1.44 0.42 -2.99; C 1.71 3.01 -0.57; Si -1.72 -0.40 -3.20; H -1.39 -2.14 2.72; H -0.86 -0.62 3.75; H -2.44 0.82 2.94"}}, "cell 3": {"energy_above_the_free_gas_eV": {"r²SCAN+rVV10": -0.13, "rev-vdW-DF2": -0.09, "PBE0-D3(BJ)": -0.11, "r²SCAN": 0.09}, "r²SCAN+rVV10": {"zero-point_energy_above_the_free_gas's_eV": 0.01, "gas's_wavenumbers_per_cm": [20, 60, 130], "nearest_contacts_Å": "Ar···H 2.56, Ar···H 2.58, Ar···H 2.83, Ar···H 2.85, Ar···H 2.91, Ar···H 2.95", "gas's_Bader_charge": -0.02, "from_its_centre_to_the_untouched_film's_nearest_atom_Å": 2.46, "film's_largest_move_Å": "H 0.11", "film's_strain_energy_eV": 0.02, "film's_bonds_changed": "none", "film's_atoms_within_4_Å_of_that_centre": "H 0.88 2.22 -0.93; H -1.12 -2.33 0.02; H 0.78 -1.60 2.20; H 1.06 -2.41 -1.09; H -1.14 0.45 2.65; H 0.37 2.87 0.57; H -1.78 -1.77 -1.61; H -1.49 2.18 -1.50; H 2.53 0.18 1.85; C 0.67 3.18 -0.44; H -1.85 -0.37 -2.69; H 2.93 1.08 -1.03; H -3.40 0.44 -0.59; H 0.59 -1.09 -3.29; H -1.81 -2.22 2.13; C -2.27 -1.37 -2.51; H 2.63 -2.55 0.40; H 1.81 2.61 1.94; H 0.61 2.36 -2.82; C 1.66 -3.02 -1.77; Si -1.10 3.57 -1.11; C -1.97 0.48 3.36; Si 3.57 1.14 1.37; Si -1.23 -3.79 0.22; Si 1.26 -3.00 2.31"}}, "cell 4": {"energy_above_the_free_gas_eV": {"r²SCAN+rVV10": -0.3, "rev-vdW-DF2": -0.3, "PBE0-D3(BJ)": -0.27, "r²SCAN": -0.08}, "r²SCAN+rVV10": {"zero-point_energy_above_the_free_gas's_eV": 0.01, "gas's_wavenumbers_per_cm": [30, 50, 60], "nearest_contacts_Å": "Ar···H 2.86, Ar···H 2.97, Ar···H 2.97, Ar···H 3.06, Ar···H 3.09, Ar···H 3.15", "gas's_Bader_charge": -0.01, "from_its_centre_to_the_untouched_film's_nearest_atom_Å": 2.85, "film's_largest_move_Å": "H 0.03", "film's_strain_energy_eV": 0.0, "film's_bonds_changed": "none", "film's_atoms_within_4_Å_of_that_centre": "H -1.75 2.22 0.47; H -1.78 -2.35 -0.26; H -1.16 -1.40 -2.35; H 1.54 2.52 -0.81; H -0.57 -2.43 1.82; H 2.22 -1.97 1.04; H 0.48 2.12 -2.31; H 3.00 -0.86 -0.96; H 0.55 0.45 3.24; H 3.12 0.34 1.31; H -2.09 0.99 -2.63; H 0.41 0.83 -3.48; H -2.99 0.73 2.06; H 1.35 2.92 1.84; H 0.16 -3.67 -0.54; H 3.11 1.57 -1.55; C -1.84 3.31 0.45; C 0.09 -2.88 2.58; C 0.24 1.91 -3.36; H 2.23 -0.10 -3.21; H 0.33 -0.87 -3.85"}}, "cell 5": {"energy_above_the_free_gas_eV": {"r²SCAN+rVV10": 0.06, "rev-vdW-DF2": 0.12, "PBE0-D3(BJ)": 0.06, "r²SCAN": 0.29}, "r²SCAN+rVV10": {"zero-point_energy_above_the_free_gas's_eV": 0.02, "gas's_wavenumbers_per_cm": [60, 90, 150], "nearest_contacts_Å": "Ar···H 2.39, Ar···H 2.41, Ar···H 2.53, Ar···H 2.54, Ar···H 2.60, Ar···H 2.89", "gas's_Bader_charge": -0.02, "from_its_centre_to_the_untouched_film's_nearest_atom_Å": 2.3, "film's_largest_move_Å": "H 0.24", "film's_strain_energy_eV": 0.05, "film's_bonds_changed": "none", "film's_atoms_within_4_Å_of_that_centre": "H 2.36 0.06 -0.36; H -0.78 -2.21 -0.55; H 1.30 1.50 1.58; H -2.38 -0.60 0.66; H -2.30 0.17 -1.19; H -0.53 0.61 2.78; H -1.56 1.63 -1.89; H 0.64 2.85 0.69; H -0.20 -1.35 2.69; H -2.16 1.41 1.63; H 2.28 -0.54 1.99; H 1.55 2.50 -1.23; C -2.36 0.90 -1.99; C 1.20 2.59 1.60; C 3.15 -0.15 -1.10; H 2.64 -0.17 -2.07; C -1.40 -3.09 -0.79; C -3.19 -1.31 0.85; H 2.80 -2.48 0.26; C -0.53 1.24 3.67"}}}, "run_times": ["r²SCAN+rVV10 relaxation and vibrations of the free gas, in VASP (1 atoms): 98 s on 16 vCPUs (Intel Xeon).", "single points in r²SCAN+rVV10, then rev-vdW-DF2, then r²SCAN, then PBE0-D3(BJ), in VASP, 16 runs (1 to 145 atoms): 177 to 1,477 s each on 16 vCPUs (AMD EPYC, Intel Xeon).", "r²SCAN+rVV10 relaxation of the film alone, in VASP, 10 runs (144 atoms): 176 to 422 s each on 16 vCPUs (AMD EPYC, Intel Xeon).", "the search for sites and paths with the learned potential PET-MAD-S 1.6, 5 runs (145 atoms): 1,363 to 2,656 s each on 16 vCPUs (AMD EPYC, Intel Xeon).", "r²SCAN+rVV10 relaxation of the gas at a site, in VASP, 14 runs (145 atoms): 131 to 524 s each on 16 vCPUs (AMD EPYC, Intel Xeon).", "r²SCAN+rVV10 search for the saddle at a top, in VASP, 13 runs (145 atoms): 311 to 833 s each on 16 vCPUs (AMD EPYC, Intel Xeon).", "r²SCAN+rVV10 relaxations from both sides of the highest top, in VASP, 5 runs (145 atoms): 1,122 to 1,596 s each on 16 vCPUs (AMD EPYC, Intel Xeon).", "single points in r²SCAN+rVV10, in VASP, 10 runs (144 atoms): 195 to 296 s each on 16 vCPUs (AMD EPYC, Intel Xeon).", "r²SCAN+rVV10 vibrations of the gas in the held film, in VASP, 10 runs (145 atoms): 372 to 752 s each on 16 vCPUs (AMD EPYC, Intel Xeon)."]}